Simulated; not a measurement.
{"formula": "BaMg4Zn9", "space_group": "I4/mcm", "property": "orbital make-up of the electronic states", "method": {"name": "r²SCAN, with Löwdin's projections of the states", "program": "our DFT code", "known_error": "In our tests on 61 crystals, our DFT code and VASP agreed within 0.05 eV on a centre and 1 point on a share nine times in ten, but another choice of orbitals often changes a share by 10 to 60% of itself, and typically moves a centre by 0.1 eV, or by 0.3 for an early metal's d and 0.7 for a metal's p."}, "notes": ["Our DFT code projects the states on free atoms' orbitals, made orthogonal by Löwdin's method, and our own script averages over energy, so counts and shares are approximate.", "A shell's centre is the mean energy of the middle 80% of its filled states, over all its element's atoms, and its marks are the means around their 10% and 90% points. Its count includes its share of the bonds, so a formally empty shell has one too.", "In our tests against measurement (in arXiv:1505.05245 and arXiv:2007.11150), r²SCAN put the d states of Zn and Cd 1.6 to 3.2 eV too high.", "Energies are from the Fermi level, and states are counted down to −17 eV. A shell may have gaps between its marks, so its centre is a mean and needn't be a level. Weight in a distant band can pull a mark far out, and the centre too.", "Densities of states are of both spins, and are converged to about 5%, except beside narrow peaks and in dips. Those at the Fermi level are averaged over about 0.1 eV, so beside a steep edge they take in its tail.", "The empty d shell of Ba is projected on for the shares, and not for the counts.", "The d shell of Ba is wide enough to take in part of the neighbours' states, so its weight at the Fermi level can be too high.", "These states are calculated without spin–orbit coupling, which would split Ba 5p."], "caution": "Some of these results are doubtful; see the notes after them.", "values": {"filled_shells": {"Ba 5p": {"electrons_per_atom": 6.0, "centre_eV": -13.71, "lower_mark_eV": -13.7, "upper_mark_eV": -13.7}, "Zn 3d": {"electrons_per_atom": 10.0, "centre_eV": -7.64, "lower_mark_eV": -8.2, "upper_mark_eV": -7.2}}, "states_at_the_fermi_level_per_eV_per_atom": 0.21, "mean_states_per_eV_per_atom_in_ranges_from_the_fermi_level": {"−1.5 to 0 eV": 0.35, "−0.3 to 0 eV": 0.19, "0 to 0.3 eV": 0.28, "0 to 1.5 eV": 0.27}, "shares_at_the_fermi_level_percent": {"Ba 5d": 23, "Zn 3d": 1, "the rest": 75}, "states_at_the_fermi_level_per_eV_per_atom_of_its_element": {"Ba 5d": 0.68, "Zn 3d": 0.004}}, "structure": {"cell": {"a": 9.047, "c": 12.546}, "sites": [["Ba", "4a", 0, 0, 0.25], ["Mg", "16l", 0.188, 0.688, 0.126], ["Zn", "4d", 0, 0.5, 0], ["Zn", "16k", 0.0496, 0.2019, 0], ["Zn", "16l", 0.1062, 0.6062, 0.328]], "relaxed_in": "r²SCAN", "starting_structure": "a guess, made by putting other elements into another crystal's structure, and relaxing or resizing it with learned potentials"}, "ground_state": {"method": "r²SCAN", "program": "our DFT code", "energy_above_hull_meV_per_atom": 0, "magnetic_order": "none"}, "notes_on_the_results": {"notes": ["Within 1.5 eV of the Fermi level the density of states, per eV and atom and averaged over about 0.1 eV, is highest (0.44) at −0.70 eV. It stays above half of that from −2.78 to −0.23 eV, which reaches beyond those 1.5 eV. Within 1.5 eV of the Fermi level it is lowest (0.17) at −0.10 eV.", "The rest of the states lies in shells that aren't named, such as most elements' outer s, or in no orbital, as between the atoms. At the Fermi level it is so large that the named shells are a poor description. Most metals' empty p shells aren't projected on, so their neighbours' counts and shares take in part of that weight."]}, "run_times": {"this_property": ["Our DFT code, r²SCAN single point with density of states, 2 runs (28 atoms, 6×6×6 k-mesh, 11×11×11 k-mesh for the density of states): 3.0 min each on 16 vCPUs (Intel Xeon).", "Of these, the runs added for the analysis of the shells (methods run: r²SCAN) used 48 vCPU-minutes.", "Of these, the runs added for the analysis of the Fermi level (methods run: r²SCAN) used 48 vCPU-minutes.", "A calculation may also rest on runs that weren't added for it."]}}